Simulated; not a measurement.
{"formula": "Sr6CdHf(BO3)6", "space_group": "R-3", "property": "effective masses", "method": {"name": "r²SCAN without spin–orbit coupling or phonons, as the bare bands' conductivity masses, averaged over each edge's carriers at 300 K", "program": "The DFT code and BoltzTraP2 26.3.1", "known_error": "We have no test on bands as narrow as its holes', whose masses depend strongly on the functional, and whose real carriers often hop as small polarons, while in our tests the electrons' masses of 12 semiconductors were 8% off HSE06's."}, "notes": ["A carrier's mass is the harmonic mean over directions.", "The distance to the next band is the least at one k-point, among the states within 0.1 eV of the edge.", "Coordinates of k are in the reciprocal axes of the conventional cell.", "The remaining notes are on the crystal's structure and ground state.", "The gap in r²SCAN is typically 20 to 30% too narrow, by our tests."], "values": {"electron_mass_mₑ": 0.66, "electron_masses_by_direction_mₑ": {"in the ab plane": 0.64, "along c": 0.7}, "electron_density_of_states_mass_mₑ": 0.64, "effective_density_of_conduction_states_at_300_K_per_cm3": 1.3e+19, "conduction_bottom_at": "Γ", "distance_to_the_next_conduction_band_eV": 0.56, "hole_mass_mₑ": 6.4, "hole_masses_by_direction_mₑ": {"in the ab plane": 6.7, "along c": 5.8}, "hole_density_of_states_mass_mₑ": 9.0, "effective_density_of_valence_states_at_300_K_per_cm3": 6.8e+20, "valence_top_at": "zone-boundary point k = (0, 1, 0.5)", "distance_to_the_next_valence_band_eV": 0.0}, "structure": {"cell": {"a": 12.229, "c": 9.318}, "sites": [["Sr", "18f", 0.0343, 0.467, 0.3125], ["Cd", "3a", 0, 0, 0], ["Hf", "3b", 0, 0, 0.5], ["B", "18f", 0.0599, 0.1947, 0.2364], ["O", "18f", 0.0092, 0.265, 0.1883], ["O", "18f", 0.031, 0.8666, 0.1533], ["O", "18f", 0.0443, 0.1591, 0.3817]], "relaxed_in": "r²SCAN", "starting_structure": "a calculated one from the Materials Cloud three-dimensional crystals database, as copied in the data set Massive Atomic Diversity"}, "ground_state": {"method": "r²SCAN", "program": "dft", "energy_above_hull_meV_per_atom": 0, "magnetic_order": "none"}, "notes_on_the_results": {"notes": ["Two bands meet at the valence top."]}, "run_times": {"this_property": ["r²SCAN single point with band energies, 5 runs (32 atoms, 3×3×3 k-mesh): from 12 s (bands at 30 k-points) to 37 s (bands at 320 k-points) on 16 vCPUs (AMD EPYC), summing to 2.1 min.", "BoltzTraP2, band interpolation and Boltzmann transport (32 atoms, 7 bands, 315 irreducible k-points): 4 s on 4 vCPUs (AMD EPYC).", "Together these used 34 vCPU-minutes."]}}